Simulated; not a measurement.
{"formula": "GeSb4Te6S", "space_group": "P-3m1", "property": "electronic permittivity and Born charges", "method": {"name": "HSE06 perturbation theory, with the ions held, on the structure from r²SCAN+rVV10", "program": "dft", "known_error": "In our tests of HSE06 on 19 crystals without moments, the electronic permittivity was typically 2% from the measured one, and at worst 35% too low."}, "notes": ["The structure's stability wasn't tested in HSE06.", "The remaining notes are on the crystal's structure and ground state.", "Without spin–orbit coupling, a narrow gap in r²SCAN+rVV10 of a compound of Sb, Te, Hg or Tl can be too wide as well as too narrow.", "With spin–orbit coupling a gap in r²SCAN+rVV10 is usually too narrow, so it needn't be nearer the real one than the gap without."], "caution": "Some of these results are doubtful; see the notes after them.", "values": {"electronic_permittivity": null, "refractive_index": null, "principal_refractive_indices": null, "birefringence": null, "reflectance_below_the_gap": null, "electronic_polarisability_Å3_per_formula_unit": null, "electronic_permittivity_tensor": null, "born_charges_e": null}, "structure": {"cell": {"a": 4.217, "c": 23.745}, "sites": [["Ge", "1a", 0, 0, 0], ["Sb", "2d", "1/3", "2/3", 0.1566], ["Sb", "2d", "1/3", "2/3", 0.4313], ["Te", "2c", 0, 0, 0.229], ["Te", "2d", "1/3", "2/3", 0.6412], ["Te", "2d", "1/3", "2/3", 0.9288], ["S", "1b", 0, 0, 0.5]], "relaxed_in": "r²SCAN+rVV10", "starting_structure": "a calculated one, made by putting other elements into a structure from the Materials Project or the Crystallography Open Database and relaxing it with the learned potential PET-OMat"}, "ground_state": {"method": "r²SCAN+rVV10", "program": "dft", "energy_above_hull_meV_per_atom": 18, "magnetic_order": "none"}, "notes_on_the_results": {"notes": ["The numbers that follow are only as calculated, and are too unsure to count as results. The response to a field didn't converge with the k-points of our usual mesh, and no finer one was run.", "Electronic permittivity ε∞, with the ions held: 31.14 in the plane of a and b and 20.14 along c, with a mean of 27.48. Well below the gap and above the vibrations, the mean gives a refractive index of 5.242, and the birefringence is 1.093, with the lower index for a field along c.", "Born charges in e, as means over directions, with their range over an element's sites: Ge +6.82, Sb +6.14 to +7.35, Te −6.40 to −2.79, S −6.62.", "Where the gap without exact exchange is narrow or closed, as it is here, HSE06's electronic permittivity can be far off.", "Spin–orbit coupling closes the gap in r²SCAN+rVV10, so these values, which leave it out, may be far off."]}, "run_times": {"this_property": ["HSE06 single point (12 atoms, 25 k-points): 22 s on 16 vCPUs (AMD EPYC).", "HSE06 DFPT permittivity and Born charges with their ground state (12 atoms, 25 k-points): 5.6 min on 32 vCPUs (AMD EPYC).", "Together these used 3.1 vCPU-hours."]}}